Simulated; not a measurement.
{"formula": "Na3Al(PO4)2", "space_group": "C2/m", "property": "elastic stiffness", "method": {"name": "r²SCAN, from the stresses under strains of about 1% with the atoms relaxed, at 0 K", "program": "dft", "known_error": "In our tests of r²SCAN on semiconductors and insulators without moments, the bulk modulus was typically 6% from the measured one (167 crystals), and the shear modulus 4%, mostly too high (57)."}, "notes": ["The constants are the independent ones, in Voigt's notation, with x along a and y in the plane of a and b.", "The first three moduli are a polycrystal's, as Hill's means of Reuss's and Voigt's bounds, and they give the sound speeds and the Debye temperature. The hydrostatic bulk modulus is a single crystal's, in the limit of zero pressure. The minimum conductivity is Cahill's estimate of what vibrations alone would carry in the same solid fully disordered, at high temperature, and isn't the crystal's.", "An elastically stable crystal can still have unstable vibrations.", "The remaining notes are on the crystal's structure and ground state.", "The gap in r²SCAN is typically 20 to 30% too narrow, by our tests."], "values": {"bulk_modulus_GPa": 95.4, "shear_modulus_GPa": 52.3, "young_modulus_GPa": 133, "poisson_ratio": 0.27, "elastically_stable": true, "elastic_constants_GPa": {"C11": 188, "C12": 55.2, "C13": 51.0, "C22": 249, "C23": 38.3, "C33": 153, "C44": 29.1, "C55": 52.5, "C66": 66.0, "C15": 2.7, "C25": 13.9, "C35": 7.6, "C46": 20.0}, "density_g_per_cm3": 3.15, "hydrostatic_bulk_modulus_GPa": 93.1, "bulk_modulus_bounds_GPa": [93.1, 97.8], "shear_modulus_bounds_GPa": [45.3, 59.3], "universal_anisotropy_index": 1.6, "bulk_over_shear_modulus": 1.83, "young_moduli_along_x_y_z_GPa": [164, 226, 136], "linear_compressibilities_along_x_y_z_per_TPa": [3.24, 2.63, 4.87], "longitudinal_sound_speed_km_per_s": 7.24, "transverse_sound_speed_km_per_s": 4.07, "mean_sound_speed_km_per_s": 4.53, "debye_temperature_K": 611, "minimum_lattice_thermal_conductivity_W_per_m_K": 1.8}, "structure": {"cell": {"a": 8.299, "b": 5.211, "c": 6.972, "beta": 90.69}, "sites": [["Na", "2a", 0, 0, 0], ["Na", "4i", 0.3057, 0, 0.7713], ["Al", "2c", 0, 0, 0.5], ["P", "4i", 0.3464, 0, 0.2862], ["O", "4i", 0.2196, 0, 0.4441], ["O", "4i", 0.2673, 0, 0.0905], ["O", "8j", 0.0439, 0.2581, 0.6935]], "relaxed_in": "r²SCAN", "starting_structure": "a calculated one, made by putting other elements into a structure from the Materials Project or the Crystallography Open Database and relaxing it with the learned potential PET-OMat"}, "ground_state": {"method": "r²SCAN", "program": "dft", "energy_above_hull_meV_per_atom": 0, "magnetic_order": "none"}, "run_times": {"this_property": ["r²SCAN relaxation in a fixed cell for the elastic constants, 9 runs (14 atoms, 147 k-points): from 10 s (2 steps) to 35 s (6 steps) on 16 vCPUs (Intel Xeon), summing to 2.8 min."]}}